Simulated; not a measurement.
{"formula": "MnRh4Ir", "space_group": "Cmmm", "property": "electric field gradients and quadrupole couplings", "method": {"name": "r²SCAN", "program": "dft", "known_error": "These runs use the DFT code's usual PAW data, as the ground state did."}, "notes": ["The gradients are for atoms at rest. Vzz is the tensor's principal value of largest size. A coupling is the size of eQVzz/h, for the isotope's tabulated quadrupole moment Q (Stone, IAEA, INDC(NDS)-0833, 2021). A site's number counts its element's sites in the structure's order.", "Spin–orbit coupling is left out, which can move the gradients at and beside Ir. In our tests it moved some heavy elements' by next to nothing, and Bi's in Bi₂Se₃ by over half.", "The gradients are those of the magnetic state, whose order, uneven filling of the orbitals or slight distortion can give a site a gradient or an asymmetry that the structure's symmetry forbids. Where it makes a site's atoms differ, the largest is given. An NQR line leaves out the hyperfine field of that order, which would split it.", "The remaining notes are on the crystal's structure and ground state.", "r²SCAN can give a metal moments that are too large, or that the real one lacks, and can choose the wrong order."], "caution": "Some of these results are doubtful; see the notes after them.", "values": {"sites": {"Mn": {"Vzz_1e21_V_per_m2": -0.54, "asymmetry": 0.51, "isotope": "55Mn", "quadrupole_coupling_size_MHz": 4.31, "highest_NQR_line_MHz": 1.24}, "Rh1": {"Vzz_1e21_V_per_m2": -1.34, "asymmetry": 0.39}, "Rh2": {"Vzz_1e21_V_per_m2": -1.34, "asymmetry": 0.51}, "Ir": {"Vzz_1e21_V_per_m2": -6.32, "asymmetry": 0.22, "Vzz_axis": "along b", "isotope": "191Ir", "quadrupole_coupling_size_MHz": 125, "highest_NQR_line_MHz": 62.9}}}, "structure": {"cell": {"a": 3.799, "b": 11.443, "c": 3.793}, "sites": [["Mn", "2a", 0, 0, 0], ["Rh", "4i", 0, 0.3331, 0], ["Rh", "4j", 0, 0.1653, 0.5], ["Ir", "2c", 0.5, 0, 0.5]], "relaxed_in": "r²SCAN", "starting_structure": "a calculated one from the Alexandria database"}, "ground_state": {"method": "r²SCAN", "program": "dft", "energy_above_hull_meV_per_atom": 14, "magnetic_order": "ferromagnetic"}, "notes_on_the_results": {"notes": ["By Löwdin's projections in the DFT code, Ir's d orbitals hold 7.91 electrons, and dxy + dx²−y² − (dxz + dyz)/2 − dz² is +0.08, with z along the axis of Vzz. These counts move charge from anions to cations, so they compare only between sites with like neighbours, and to about 0.03 electron. A positive imbalance makes Vzz more positive, but uneven p orbitals, which aren't counted, often outweigh it.", "The gradient at Ir is less sure than the known error says.", "At Mn, Rh1 and Rh2, a coarser mesh of k-points may change the gradient by up to a quarter, or by 0.04 × 10²¹ V/m² where it is small."]}, "run_times": {"this_property": ["r²SCAN single point with electric field gradients (6 atoms, 4,500 k-points, spin-polarised): 57 s on 16 vCPUs (Intel Xeon).", "r²SCAN single point with electric field gradients on a coarser k-mesh as a check (6 atoms, 2,304 k-points, spin-polarised): 3.6 min on 4 vCPUs (Intel Xeon).", "r²SCAN single point (6 atoms, 972 k-points, spin-polarised): 94 s on 4 vCPUs (AMD EPYC).", "Together these used 36 vCPU-minutes."]}}